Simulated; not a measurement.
{"formula": "Li2Ba2SbAs", "space_group": "P-6m2", "property": "point defect", "of": {"defect": "Sb on As's site"}, "method": {"name": "HSE06 supercell at one k-point, with the atoms held where r²SCAN+rVV10 left them after a search in PBEsol, and corrected for its size", "program": "VASP 6.6.1, with our DFT code for the band gap and the permittivities, and pydefect 0.10.1 for the correction"}, "notes": ["Charges from +2 to −2 were calculated, in a supercell of 48 atoms whose images lie 9.5 Å apart. There, at one mean-value k-point, away from Γ, VASP relaxed 15 defect structures with PBEsol, and then, with r²SCAN+rVV10, the best at each charge that the defect held. A relaxation stops, often at its first step in the second functional, once it is predicted to gain under 4 meV more in the first or 8 meV in the second, and that gain is counted. One that runs out of steps may have up to 50 meV left. The size correction (after Kumagai and Oba) uses a static permittivity of 17 to 29 by axis.", "An electron that might trap itself beside it wasn't sought. Only the nearest neighbours are listed, so longer bonds may be left out.", "The remaining notes are on the crystal's structure and ground state.", "Without spin–orbit coupling, a narrow gap in r²SCAN+rVV10 of a compound of Sb, Te, Hg or Tl can be too wide as well as too narrow.", "With spin–orbit coupling a gap in r²SCAN+rVV10 is usually too narrow, so it needn't be nearer the real one than the gap without."], "values": {"host_band_gap_eV": 1.34, "stable_charges": [0], "transition_levels": []}, "structure": {"cell": {"a": 4.76, "c": 8.955}, "sites": [["Li", "1a", 0, 0, 0], ["Li", "1d", "1/3", "2/3", 0.5], ["Ba", "2i", "2/3", "1/3", 0.2402], ["Sb", "1b", 0, 0, 0.5], ["As", "1c", "1/3", "2/3", 0]], "relaxed_in": "r²SCAN+rVV10", "starting_structure": "a calculated one from the Open Quantum Materials Database"}, "ground_state": {"method": "r²SCAN+rVV10", "program": "our DFT code", "energy_above_hull_meV_per_atom": 14, "magnetic_order": "none"}, "notes_on_the_results": {"notes": ["VASP then ran HSE06 on two of the defect's structures and on the perfect cell, with the atoms held. Those are the states that were stable in r²SCAN or might become so, and the hybrid hasn't tested any other charge. The valence-band top is the perfect cell's highest level, moved by r²SCAN's step from its k-point to the true top, and the gap of 1.3 eV is HSE06's by our DFT code. These values leave out spin–orbit coupling, which narrows the ground state's gap by 0.16 eV.", "The defect is neutral at every Fermi level, with no level found in the gap. No positive state was found to be stable in the gap. No negative state was found to be stable in the gap (though the crossing (0/−1) lies only 0.39 eV inside the conduction band).", "Counting from the valence-band top, the study from r²SCAN+rVV10's energies, in the same gap, has no level in the gap.", "At a charge of 0, it has 3 Li at 2.84 Å and 6 Ba at 3.55 Å, where As had 3 Li at 2.75 Å and 6 Ba at 3.49 Å."], "on_the_method": {"known_error": "This sort of defect wasn't checked systematically, but donors' levels deeper than 0.1 eV were 0.3 eV from measured ones on average, and anion vacancies' 0.5 eV."}}, "run_times": {"this_property": ["Our DFT code, r²SCAN single point, 2 runs (6 atoms): 8 s (75 k-points) and 16 s (320 k-points) on 4 vCPUs (Intel Xeon).", "Our DFT code, r²SCAN single point with band energies, 3 runs (6 atoms): from 9 s (75 k-points, bands at 18 k-points) to 17 s (75 k-points, bands at 56 k-points) on 4 vCPUs (Intel Xeon), summing to 39 s.", "Our DFT code, HSE06 single point with band energies (6 atoms, 108 k-points, bands at 1 k-point): 53 s on 16 vCPUs (Intel Xeon).", "Our DFT code, r²SCAN DFPT Γ-point phonons, permittivity and Born charges with their ground state (6 atoms, 196 k-points, further k-points of its own for the field's response): 49 s on 16 vCPUs (Intel Xeon).", "pydefect, finite-size charge corrections, 18 runs: 2 to 3 s each on 4 vCPUs, summing to 45 s.", "Its runs, timed or not, include those on the perfect crystal, and the semilocal search for the defect's structures."]}}